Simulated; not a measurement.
{"formula": "C16H13BrN2O2", "space_group": "P-1", "property": "electric field gradients and quadrupole couplings", "method": {"name": "r²SCAN+rVV10", "program": "dft", "known_error": "In our tests on 74 crystals, 83 quadrupole couplings of various elements lay typically 10% from the measured ones, and within 25% four times in five, though small ones can be far off."}, "notes": ["The gradients are for atoms at rest. Vzz is the tensor's principal value of largest size. A coupling is the size of eQVzz/h, for the isotope's tabulated quadrupole moment Q (Stone, IAEA, INDC(NDS)-0833, 2021). A site's number counts its element's sites in the structure's order.", "Our tests had no ²H, and no ¹⁴N in a molecule. Where water or a CH₃, NH₃ or NH₄ group turns, a measured coupling is an average, and can be far smaller.", "The remaining notes are on the crystal's structure and ground state.", "In a crystal of molecules, the gap in r²SCAN+rVV10 was typically 35 to 45% narrower than by G₀W₀ in our tests."], "caution": "Some of these results are doubtful; see the notes after them.", "values": {"sites": {"C1": {"Vzz_1e21_V_per_m2": 3.04, "asymmetry": 0.08}, "C2": {"Vzz_1e21_V_per_m2": 2.61, "asymmetry": 0.13}, "C3": {"Vzz_1e21_V_per_m2": 2.64, "asymmetry": 0.24}, "C4": {"Vzz_1e21_V_per_m2": 0.96, "asymmetry": 0.91}, "C5": {"Vzz_1e21_V_per_m2": 2.5, "asymmetry": 0.63}, "C6": {"Vzz_1e21_V_per_m2": -3.46, "asymmetry": 0.5}, "C7": {"Vzz_1e21_V_per_m2": 3.77, "asymmetry": 0.84}, "C8": {"Vzz_1e21_V_per_m2": 2.61, "asymmetry": 0.24}, "C9": {"Vzz_1e21_V_per_m2": -1.2, "asymmetry": 0.4}, "C10": {"Vzz_1e21_V_per_m2": 0.94, "asymmetry": 0.58}, "C11": {"Vzz_1e21_V_per_m2": 3.37, "asymmetry": 0.07}, "C12": {"Vzz_1e21_V_per_m2": 2.67, "asymmetry": 0.72}, "C13": {"Vzz_1e21_V_per_m2": 3.81, "asymmetry": 0.71}, "C14": {"Vzz_1e21_V_per_m2": 3.5, "asymmetry": 0.12}, "C15": {"Vzz_1e21_V_per_m2": 2.92, "asymmetry": 0.27}, "C16": {"Vzz_1e21_V_per_m2": -2.16, "asymmetry": 0.53}, "H1": {"Vzz_1e21_V_per_m2": 2.89, "asymmetry": 0.07, "isotope": "2H", "quadrupole_coupling_size_MHz": 0.2, "highest_NQR_line_MHz": 0.154}, "H2": {"Vzz_1e21_V_per_m2": 2.83, "asymmetry": 0.07, "isotope": "2H", "quadrupole_coupling_size_MHz": 0.195, "highest_NQR_line_MHz": 0.15}, "H3": {"Vzz_1e21_V_per_m2": 2.81, "asymmetry": 0.03, "isotope": "2H", "quadrupole_coupling_size_MHz": 0.194, "highest_NQR_line_MHz": 0.147}, "H4": {"Vzz_1e21_V_per_m2": 2.88, "asymmetry": 0.06, "isotope": "2H", "quadrupole_coupling_size_MHz": 0.199, "highest_NQR_line_MHz": 0.152}, "H5": {"Vzz_1e21_V_per_m2": 2.69, "asymmetry": 0.02, "isotope": "2H", "quadrupole_coupling_size_MHz": 0.186, "highest_NQR_line_MHz": 0.141}, "H6": {"Vzz_1e21_V_per_m2": 2.72, "asymmetry": 0.03, "isotope": "2H", "quadrupole_coupling_size_MHz": 0.188, "highest_NQR_line_MHz": 0.143}, "H7": {"Vzz_1e21_V_per_m2": 2.83, "asymmetry": 0.05, "isotope": "2H", "quadrupole_coupling_size_MHz": 0.195, "highest_NQR_line_MHz": 0.149}, "H8": {"Vzz_1e21_V_per_m2": 2.79, "asymmetry": 0.07, "isotope": "2H", "quadrupole_coupling_size_MHz": 0.193, "highest_NQR_line_MHz": 0.148}, "H9": {"Vzz_1e21_V_per_m2": 2.63, "asymmetry": 0.01, "isotope": "2H", "quadrupole_coupling_size_MHz": 0.182, "highest_NQR_line_MHz": 0.137}, "H10": {"Vzz_1e21_V_per_m2": 2.73, "asymmetry": 0.04, "isotope": "2H", "quadrupole_coupling_size_MHz": 0.189, "highest_NQR_line_MHz": 0.144}, "H11": {"Vzz_1e21_V_per_m2": 2.73, "asymmetry": 0.08, "isotope": "2H", "quadrupole_coupling_size_MHz": 0.189, "highest_NQR_line_MHz": 0.145}, "H12": {"Vzz_1e21_V_per_m2": 2.77, "asymmetry": 0.04, "isotope": "2H", "quadrupole_coupling_size_MHz": 0.192, "highest_NQR_line_MHz": 0.145}, "H13": {"Vzz_1e21_V_per_m2": 2.8, "asymmetry": 0.05, "isotope": "2H", "quadrupole_coupling_size_MHz": 0.193, "highest_NQR_line_MHz": 0.147}, "O1": {"Vzz_1e21_V_per_m2": -15.4, "asymmetry": 0.05, "isotope": "17O", "quadrupole_coupling_size_MHz": 9.53, "highest_NQR_line_MHz": 2.86}, "O2": {"Vzz_1e21_V_per_m2": -15.1, "asymmetry": 0.02, "isotope": "17O", "quadrupole_coupling_size_MHz": 9.35, "highest_NQR_line_MHz": 2.8}, "N1": {"Vzz_1e21_V_per_m2": -6.44, "asymmetry": 0.21, "isotope": "14N", "quadrupole_coupling_size_MHz": 3.18, "highest_NQR_line_MHz": 2.56}, "N2": {"Vzz_1e21_V_per_m2": -9.68, "asymmetry": 0.31, "isotope": "14N", "quadrupole_coupling_size_MHz": 4.78, "highest_NQR_line_MHz": 3.96}, "Br": {"Vzz_1e21_V_per_m2": 73.8, "asymmetry": 0.1, "Vzz_axis": "towards a neighbouring C", "isotope": "79Br", "quadrupole_coupling_size_MHz": 551, "highest_NQR_line_MHz": 276}}}, "structure": {"cell": {"a": 8.406, "b": 9.614, "c": 9.896, "alpha": 68.33, "beta": 67.8, "gamma": 89.41}, "sites": [["C", "2i", 0.0138, 0.2909, 0.1051], ["C", "2i", 0.0502, 0.7504, 0.9876], ["C", "2i", 0.0525, 0.7896, 0.7312], ["C", "2i", 0.1253, 0.8889, 0.1865], ["C", "2i", 0.1792, 0.8753, 0.9178], ["C", "2i", 0.1853, 0.9103, 0.6632], ["C", "2i", 0.189, 0.7611, 0.2864], ["C", "2i", 0.2492, 0.9549, 0.7534], ["C", "2i", 0.2494, 0.9267, 0.0144], ["C", "2i", 0.3293, 0.4558, 0.186], ["C", "2i", 0.3195, 0.5314, 0.6629], ["C", "2i", 0.3252, 0.3871, 0.663], ["C", "2i", 0.4018, 0.8444, 0.029], ["C", "2i", 0.4287, 0.5842, 0.7151], ["C", "2i", 0.457, 0.5069, 0.2363], ["C", "2i", 0.4659, 0.6503, 0.24], ["H", "2i", -0.0033, 0.6854, 0.1147], ["H", "2i", 0.0035, 0.7598, 0.6573], ["H", "2i", -0.0107, 0.8588, 0.2132], ["H", "2i", 0.1166, 0.3865, 0.0487], ["H", "2i", 0.134, 0.9842, 0.2197], ["H", "2i", 0.1967, 0.4444, 0.2725], ["H", "2i", 0.234, 0.6014, 0.6188], ["H", "2i", 0.2442, 0.3436, 0.6196], ["H", "2i", 0.2998, 0.0474, 0.9491], ["H", "2i", 0.3502, 0.3469, 0.177], ["H", "2i", 0.3498, 0.052, 0.6988], ["H", "2i", 0.3388, 0.5378, 0.0708], ["H", "2i", 0.4281, 0.6971, 0.7154], ["O", "2i", 0.1161, 0.68, 0.4256], ["O", "2i", 0.4602, 0.1469, 0.0771], ["N", "2i", 0.3556, 0.751, 0.1873], ["N", "2i", 0.4296, 0.2955, 0.7132], ["Br", "2i", 0.2816, 0.0196, 0.4396]], "relaxed_in": "r²SCAN+rVV10", "starting_structure": "a measured one from the Crystallography Open Database"}, "ground_state": {"method": "r²SCAN+rVV10", "program": "dft", "energy_above_hull_meV_per_atom": 231, "magnetic_order": "none"}, "notes_on_the_results": {"notes": ["By Löwdin's projections, Br's p orbital along the axis of Vzz holds 1.19 electrons, and the two across it 1.94 each on average. These counts move charge from anions to cations, so they compare only between sites with like neighbours, and to about 0.03 electron. In our tests such counts followed large changes of a gradient, but not always those of about 10%.", "Where the asymmetry is near 1, Vzz's sign and axis say little.", "The remaining notes are on the crystal's structure and ground state.", "Its volume ends 6% smaller than in the measured structure from which it began. The calculation leaves out thermal and zero-point expansion."]}, "run_times": {"this_property": ["r²SCAN+rVV10 single point with electric field gradients (68 atoms, 64 k-points): 19 s on 16 vCPUs (AMD EPYC).", "r²SCAN+rVV10 single point (68 atoms, 64 k-points): 88 s on 16 vCPUs (Intel Xeon).", "Together these used 29 vCPU-minutes."]}}